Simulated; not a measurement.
{"formula": "LiInPu2Cl8", "space_group": "P2/m", "property": "band gap", "method": {"name": "HSE06, without phonons or spin–orbit coupling", "program": "dft", "known_error": "We have no test on such magnets, and in our tests on four magnetic dioxides of actinides HSE06 missed the measured gap by 0.3 eV on average."}, "notes": ["HSE06's band edges were sought on its k-mesh, at points where the ground state's bands lie at or near their edges, and where its own levels pointed to a narrower gap. So a place that symmetry doesn't fix is usually taken from those bands, and is only rough.", "Spin–orbit coupling, which is left out, splits a partly filled f shell, and may change this gap markedly.", "Coordinates of k are in the reciprocal axes of the conventional cell.", "The remaining notes are on the crystal's structure and ground state.", "A partly filled 5f shell has several states in r²SCAN, and a calculation can end in one that is up to 0.1 eV per atom above the lowest, with another gap and another ranking of the magnetic orders.", "r²SCAN puts the filled 5f levels of plutonium too high and the empty ones too low, so the real gap may be much wider than r²SCAN's, as it was by 1.5 to 2 eV in our tests of three dioxides.", "r²SCAN+rVV10 can choose the wrong magnetic order, or give one to a crystal that really has none."], "caution": "The crystal's structure or ground state is in some doubt; see the notes after the results.", "structure": {"cell": {"a": 6.342, "b": 8.57, "c": 6.401, "beta": 94.41}, "sites": [["Li", "1a", 0, 0, 0], ["In", "1b", 0, 0.5, 0], ["Pu", "2l", 0.5, 0.2406, 0.5], ["Cl", "2m", 0.2648, 0, 0.6499], ["Cl", "2n", 0.2721, 0.5, 0.6165], ["Cl", "4o", 0.2466, 0.2123, 0.1496]], "relaxed_in": "r²SCAN+rVV10", "starting_structure": "a calculated one from the Alexandria database"}, "values": {"band_gap_eV": 2.49, "gap_type": "indirect", "valence_top_at": "near k = (0.28, 0.5, −0.22)", "conduction_bottom_at": "zone-boundary point k = (0.5, 0, −0.5)", "least_direct_gap_eV": 2.53, "least_direct_gap_at": "near k = (0.28, 0.5, −0.22)", "band_gap_with_spin_orbit_eV": null}, "ground_state": {"method": "r²SCAN+rVV10", "program": "dft", "energy_above_hull_meV_per_atom": 103, "band_gap_eV": 1.01, "band_gap_with_spin_orbit_eV": 0.91, "magnetic_order": "antiferromagnetic"}, "notes_on_the_results": {"notes": ["HSE06 with spin–orbit coupling isn't set up here for magnets. The change that the coupling makes in r²SCAN+rVV10 would leave a gap of 2.39 eV, but what it does to this partly filled shell there needn't hold in HSE06.", "The remaining notes are on the crystal's structure and ground state.", "The ground state's moments on plutonium are the spins alone, without the orbital moments that spin–orbit coupling brings. The real moments on plutonium, and their order, may be quite different, or they may vanish."]}, "run_times": {"this_property": ["HSE06 single point with band energies, 2 runs (12 atoms, 24 k-points, bands at 5 k-points, spin-polarised): 5.1 to 6.7 min each on 16 vCPUs (Intel Xeon).", "PBEsol+U single point, 2 runs (12 atoms, 8 k-points, spin-polarised): 26 to 62 s each on 4 vCPUs (Intel Xeon).", "PBEsol+U search for the lowest filling of the orbitals (12 atoms, 8 k-points, spin-polarised, light settings): 94 s on 4 vCPUs (Intel Xeon).", "Together these used 3.4 vCPU-hours."]}}